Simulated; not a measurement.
{"property": "how strain changes a hop's barrier", "host": "bcc Nb", "formula": "Nb", "defect": "vanadium on a site of Nb paired with a vacancy of Nb", "symbol": "V_Nb–v_Nb", "method": "Plane-wave PAW DFT, in a supercell of 128 sites with 4×4×4 k-points, Methfessel–Paxton smearing of 0.2 eV and the defect's own symmetry, at 0 K and without vibrations, dispersion or spin–orbit coupling. The starts are the lowest form and the highest saddle of the lowest path for long-range travel that a search with elastic bands had found in r²SCAN, without strain and with an older build. That path keeps the vacancy within 4.7 Å of the guest. PBEsol relaxed the atoms to 0.005 eV/Å without strain, and to 0.01 at each strain of the series. The saddle, to twice those forces, came from a minimum-mode search on 2×2×2 k-points that tested its curvature and order once but not its ends, and was mostly followed by relaxations across that mode and our own Newton steps along it. r²SCAN and RPBE each moved the atoms again, without strain. Each method has its own lattice and elastic constants, and its cutoff's middle is 390 eV in PBEsol, 450 eV in r²SCAN and 390 eV in RPBE. Each relaxed cell was searched for lower electronic states of that symmetry. A strained one starts from the unstrained structure and magnetic order, so another form may come lower under strain. Dipoles come from the stress less the perfect supercell's, averaged over the defect's own symmetry.", "known_error": "This kind missed its check against measurements. The main methods missed five measured migration volumes, all small and four of them in metals, by 93% of their mean size on average, and one in its sign. PBEsol came within 15% on average of ten activation volumes of diffusion in Cu, Ag, Au and Al, but those are mostly the vacancy's formation. Five interstitials' anisotropies at rest in bcc metals came within 4% on average, though four were measured only as one range. No compound or saddle's anisotropy was checked. The k-mesh suits the barrier and the migration volume, in which its error mostly cancels, but is coarse for each state's own relaxation volume and dipole. ", "definitions": "Strain and stress are positive in tension. The conventional cell's a lies along x and its b in the plane of x and y, and tensors are listed as xx, yy, zz, yz, xz and xy. The elastic dipole is minus the formation energy's slope in the strain, with the atoms' chemical potentials fixed. The relaxation volume is that energy's slope in the pressure, where 1 Å³ is 6.24 meV/GPa. It's the crystal's change of volume at a fixed number of sites. An atom's listed neighbours are only its nearest, and may leave out bonds that are over about a tenth longer. So these volumes and the series leave out the new site that a vacancy's atom may take elsewhere, which its formation volume and enthalpy would include. The barrier is the saddle's energy over the lowest form's, which needn't lie beside it, and leaves out the defect's formation. The migration dipole is the saddle's less the mean over the lowest form's orientations, and a positive migration volume means that pressure raises the barrier. Under biaxial strain the crystal is a film on the named plane with a free face, and under uniaxial stress a bar along the named direction with free sides, both by linear elasticity. Slopes are for the printed orientation under each equivalent plane or direction. The series takes at each sign the one that lowers the energy most, as if the defect could turn, and does so for the form and the saddle separately, so it gives the easiest copy of this hop, which needn't be enough for long-range travel. The barrier's slopes hold only while a strain splits the lowest form's orientations by less than kT.", "notes": ["PBEsol's C44 for niobium is about half the measured one.", "The test that the saddle is of first order didn't settle."], "host_crystal": {"space_group": "Im-3m", "a_b_c_Å": {"PBEsol": [3.271, 3.271, 3.271], "r²SCAN": [3.303, 3.303, 3.303], "RPBE": [3.329, 3.329, 3.329]}, "volume_per_atom_Å3": {"PBEsol": 17.51, "r²SCAN": 18.02, "RPBE": 18.45}, "bulk_modulus_GPa": {"PBEsol": 182, "r²SCAN": 175, "RPBE": 163}, "elastic_constants_in_PBEsol_GPa": {"C11": 265, "C12": 141, "C44": 15}}, "lowest_form": {"structure_in_PBEsol": {"point_group_within_0.04_Å": "4mm", "in_words": "One V has 8 Nb at 2.71 to 2.81 Å, and lies 0.18 Å from a site of Nb, which in the perfect crystal has 8 neighbours at a mean 2.83 Å. A site of Nb, which in the perfect crystal has 8 neighbours at a mean 2.83 Å, is empty, with 8 Nb at 2.68 to 2.69 Å from its middle.", "nearest_atoms_Å": ["V -1.72 0.00 0.00", "Nb 0.10 1.51 -1.51", "Nb 3.25 1.56 -1.56", "Nb 0.10 1.51 1.51", "Nb 3.25 1.56 1.56", "Nb 0.10 -1.51 -1.51", "Nb 0.10 -1.51 1.51", "Nb 3.25 -1.56 -1.56", "Nb 3.25 -1.56 1.56", "Nb -3.18 -1.62 -1.62", "Nb -3.18 -1.62 1.62", "Nb -3.18 1.62 -1.62", "Nb -3.18 1.62 1.62"]}, "change_in_the_cell's_moment_μB": {"PBEsol": 0.0, "r²SCAN": 1.9, "RPBE": 0.0}, "guest's_moment_μB": {"PBEsol": 0.0, "r²SCAN": 1.5, "RPBE": 0.0}, "Bader_charges_and_volumes_in_PBEsol": "V +0.11 e and 13.9 Å³", "elastic_dipole_eV": {"PBEsol": [-13.1, -14.4, -14.4, 0.0, 0.0, 0.0], "r²SCAN": [-11.5, -13.0, -13.0, 0.0, 0.0, 0.0], "RPBE": [-11.8, -13.0, -13.0, 0.0, 0.0, 0.0]}, "relaxation_volume_Å3": {"PBEsol": -12.3, "r²SCAN": -11.4, "RPBE": -12.4}}, "saddle": {"structure_in_PBEsol": {"point_group_within_0.04_Å": "-3m", "in_words": "One V lies between the sites, with 6 Nb at 2.75 Å. A site of Nb, which in the perfect crystal has 8 neighbours at a mean 2.83 Å, is empty, with 1 Nb at 2.55 Å and 6 Nb at 2.75 to 2.86 Å from its middle. A second has the same distances.", "nearest_atoms_Å": ["V 0.00 0.00 0.00", "Nb -2.29 -2.29 2.29", "Nb 2.29 2.29 -2.29", "Nb 2.50 -0.82 0.82", "Nb -2.36 -2.36 -0.85", "Nb 2.36 -0.85 -2.36", "Nb -2.50 0.82 -0.82", "Nb -0.82 2.50 0.82", "Nb 0.82 0.82 2.50", "Nb 2.36 2.36 0.85", "Nb 0.82 -2.50 -0.82", "Nb 0.85 -2.36 2.36", "Nb -0.85 2.36 -2.36", "Nb -2.36 0.85 2.36", "Nb -0.82 -0.82 -2.50"]}, "change_in_the_cell's_moment_μB": {"PBEsol": 0.0, "r²SCAN": 1.4, "RPBE": 0.8}, "guest's_moment_μB": {"PBEsol": 0.0, "r²SCAN": 2.0, "RPBE": 1.1}, "Bader_charges_and_volumes_in_PBEsol": "V +0.28 e and 16.0 Å³", "elastic_dipole_eV": {"PBEsol": [-12.5, -12.5, -12.5, 2.3, 2.3, -2.3], "r²SCAN": [-10.7, -10.7, -10.7, 2.9, 2.9, -2.9], "RPBE": [-10.6, -10.6, -10.6, 2.2, 2.2, -2.2]}, "relaxation_volume_Å3": {"PBEsol": -11.0, "r²SCAN": -9.8, "RPBE": -10.4}}, "hop": {"largest_moves_between_its_ends": "V by (1.7, 1.7, -1.7) Å", "barrier_eV": {"PBEsol": 0.88, "r²SCAN": 0.82, "RPBE": 0.83}, "migration_dipole_eV": {"PBEsol": [1.4, 1.4, 1.4, 2.3, 2.3, -2.3], "r²SCAN": [1.8, 1.8, 1.8, 2.9, 2.9, -2.9], "RPBE": [2.0, 2.0, 2.0, 2.2, 2.2, -2.2]}, "migration_volume_Å3": {"PBEsol": 1.3, "r²SCAN": 1.7, "RPBE": 2.0}, "slopes_of_the_barrier": {"meV_per_%_of_biaxial_strain": {"(1 1 0), (1 0 -1), (0 1 -1)": {"PBEsol": -64, "r²SCAN": -83, "RPBE": -65}, "(1 -1 0), (1 0 1), (0 1 1)": {"PBEsol": 50, "r²SCAN": 66, "RPBE": 44}}, "meV_per_%_of_strain_under_uniaxial_stress": {"[1 0 0], [0 1 0], [0 0 1]": {"PBEsol": -4, "r²SCAN": -6, "RPBE": -6}}}, "classical_rates_with_an_assumed_prefactor_of_1e13_per_s": {"at_400_°C": {"log10_of_hops_per_s": {"PBEsol": 6.4, "r²SCAN": 6.9, "RPBE": 6.8}, "factor_at_1_GPa_of_pressure": {"PBEsol": 0.87, "r²SCAN": 0.83, "RPBE": 0.81}, "range_of_the_methods_in_decades": 0.4}}}, "agreement_of_the_methods": "Each of the defect's volumes and slopes has 3 methods. Of the 5 that aren't close to zero, they agree on every sign, and their range is a median 22% of the largest size.", "series_in_PBEsol": {"hydrostatic_pressure": {"volume_change_%": [-1.5, 0.0, 1.5], "pressure_GPa": [2.82, 0.0, -2.65], "lowest_form": {"mean_distance_from_V_to_its_8_nearest_Nb_Å": [2.749, 2.763, 2.778], "mean_distance_from_an_empty_site_of_Nb_to_its_neighbours_Å": [2.665, 2.685, 2.704]}, "saddle": {"mean_distance_from_V_to_its_6_nearest_Nb_Å": [2.737, 2.752, 2.766], "mean_distance_from_an_empty_site_of_Nb_to_its_neighbours_less_any_that_has_left_its_site_Å": [2.751, 2.769, 2.786]}, "barrier_eV": [0.898, 0.877, 0.855]}, "biaxial_strain_on_(1 1 0)_unless_another_is_named": {"strain_%": [-2.0, -1.0, 0.0, 1.0, 2.0], "stress_GPa": [-2.98, -1.47, 0.0, 1.09, 1.8], "volume_change_per_unit_strain": 0.49, "lowest_form": {"plane": ["(1 1 0)", "(1 1 0)", null, "(0 1 -1)", "(0 1 -1)"], "mean_distance_from_V_to_its_8_nearest_Nb_Å": [2.756, 2.759, 2.763, 2.768, 2.774], "mean_distance_from_an_empty_site_of_Nb_to_its_neighbours_Å": [2.672, 2.678, 2.685, 2.691, 2.7]}, "saddle": {"plane": ["(1 -1 0)", "(1 -1 0)", null, "(1 1 0)", "(1 1 0)"], "mean_distance_from_V_to_its_6_nearest_Nb_Å": [2.754, 2.753, 2.752, 2.763, 2.767], "mean_distance_from_an_empty_site_of_Nb_to_its_neighbours_less_any_that_has_left_its_site_Å": [2.76, 2.765, 2.769, 2.776, 2.782]}, "barrier_eV": [0.817, 0.835, 0.877, 0.828, 0.816]}, "uniaxial_stress_along_[1 0 0]_unless_another_is_named": {"strain_%": [-1.0, 0.0, 1.0], "stress_GPa": [-1.64, 0.0, 1.69], "volume_change_per_unit_strain": 0.3, "lowest_form": {"direction": ["[0 1 0]", null, "[1 0 0]"], "mean_distance_from_V_to_its_8_nearest_Nb_Å": [2.761, 2.763, 2.767], "mean_distance_from_an_empty_site_of_Nb_to_its_neighbours_Å": [2.681, 2.685, 2.69]}, "saddle": {"mean_distance_from_V_to_its_6_nearest_Nb_Å": [2.75, 2.752, 2.756], "mean_distance_from_an_empty_site_of_Nb_to_its_neighbours_less_any_that_has_left_its_site_Å": [2.765, 2.769, 2.772]}, "barrier_eV": [0.877, 0.877, 0.874]}}, "run_times": ["PBEsol relaxation and search for lower states of the perfect supercell, in the DFT code (128 atoms): 72 s on 32 vCPUs (AMD EPYC).", "PBEsol relaxation and search for lower states, in the DFT code, 2 runs (127 atoms): 506 to 685 s each on 32 vCPUs (AMD EPYC).", "PBEsol relaxations and searches for lower states under strain of the perfect supercell, in the DFT code, 6 runs (128 atoms): 153 to 750 s each on 32 vCPUs (AMD EPYC, AMD EPYC 9755, Intel Xeon).", "PBEsol relaxations and searches for lower states under strain, in the DFT code, 3 runs (127 atoms): 697 to 2,820 s each on 32 vCPUs (AMD EPYC, Intel Xeon).", "PBEsol saddle search, in the DFT code (127 atoms): 2,708 s on 32 vCPUs (Intel Xeon).", "PBEsol saddle search and search for lower states, in the DFT code (127 atoms): 365 s on 32 vCPUs (Intel Xeon).", "PBEsol saddle searches and searches for lower states under strain, in the DFT code, 3 runs (127 atoms): 617 to 4,749 s each on 32 vCPUs (AMD EPYC, Intel Xeon).", "r²SCAN relaxation and search for lower states of the perfect supercell, in the DFT code (128 atoms): 108 s on 32 vCPUs (Intel Xeon).", "r²SCAN relaxation and search for lower states, in the DFT code (127 atoms): 753 s on 32 vCPUs (Intel Xeon).", "r²SCAN saddle search and search for lower states, in the DFT code (127 atoms): 1,624 s on 32 vCPUs (Intel Xeon).", "RPBE relaxation and search for lower states of the perfect supercell, in the DFT code (128 atoms): 79 s on 32 vCPUs (AMD EPYC).", "RPBE relaxation and search for lower states, in the DFT code (127 atoms): 1,348 s on 32 vCPUs (Intel Xeon).", "RPBE saddle search and search for lower states, in the DFT code (127 atoms): 592 s on 32 vCPUs (Intel Xeon)."]}